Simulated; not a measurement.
{"title": "Electromigration barriers: the Al adatom on AuAl(10-1)", "crystal": {"formula": "AuAl", "structure": "space group P2_1/m", "space group": "P2_1/m (11)", "r²SCAN conventional cell's edges in Å, and its angles": [6.331, 3.42, 6.349, 90.0, 92.222, 90.0]}, "face": "An ideal cut, bare and relaxed, with no search for a reconstruction or segregation. It has Al and Au outermost. Of this plane's 6 ideal cuts it's the lowest in r²SCAN, at the exact composition. Of the 5 densest lattice planes that were compared, this has the lowest r²SCAN surface energy, as the mean of a cut's two sides. Those cuts are all between whole layers. A face with only part of its top layer wasn't among them, and can be lower.", "method": "Plane-wave PAW DFT, in a periodic slab of 76 atoms, 9.4 Å thick, with its lowest layers held, about 15 Å of vacuum and a dipole correction, at the perfect crystal's lattice at 0 K, with no spin–orbit coupling or zero-point energy. The learned potential PET-MAD proposed the starting structures, and gives none of the values. Structures and vibrations are r²SCAN's, without spin, with 0.25 eV of Gaussian smearing and k-points about 0.23 Å⁻¹ apart. Energies are single points on an interpolated mesh that is twice as fine, extrapolated from 0.15 eV of smearing to none, each with a search for lower electronic and magnetic states at 0.28 Å⁻¹. PBEsol and RPBE take those structures, scaled to their own volumes of the crystal. The smooth cutoff's middle is 420 eV in r²SCAN and 360 eV in the others. The vibrations of form 3, form 2 and the saddle of hop 4 were run separately, in 14 minutes on an H100, and aren't among its listed runs.", "lab_check": "This method missed its lab check. The main method differed from 11 measured barriers of a metal's own adatom, on faces of Al, Cu, Ir, Rh and W, by 22% on average (9 too high), and gave no value for 1 more. Our limit for passing is 20%. Vacancies, formation energies and compounds' faces are unchecked.", "our_tests": "In r²SCAN, on pure metals, larger slabs moved 47 defects' easiest barriers on average by 5% of their mean size (0.29 eV at most, and 8 by over 10%), their formation energies by 10% (0.22 eV, and 22), and 39 activation energies by 4% (0.28 eV, and 7). Denser k-points moved barriers and activation energies by under 1% on average, and δD's prefactor by up to twofold. Compounds' faces weren't tested so. A search can miss a lower form or route. ", "about": "As this defect travels it carries 1 Al atom with it. A migration barrier is the highest saddle of the lowest route found on which the defect advances without end, over the lowest form that has the same atoms, which needn't lie on that route. How much it carries depends on its number too, so the activation energy adds its formation energy, with atoms taken from or given to the bulk. That is an effective energy at 300 °C, with the chemical potentials that the bulk's single defects set at the exact composition. δD is its number per area in equilibrium, with its vibrations' entropy, times its diffusion coefficient and an atom's volume, on a terrace with no steps or thermal expansion. Neither δD nor the activation energy is given where it forms for under 0.15 eV in this slab, since a face with so cheap a defect wouldn't stay as it was cut. Rates are from classical harmonic transition-state theory, with the forms in equilibrium with each other, and are poor for barriers under about 0.15 eV. All methods use r²SCAN's vibrations of all the free atoms, in which any mode under 0.4 THz counts as that, but for a saddle's unstable one. Diffusion is that of a walk on the listed hops. A hop with no prefactor of its own takes that of r²SCAN's limiting one, and a form with no vibrations of its own takes the entropy of r²SCAN's lowest. The walk's count of parallel paths can be threefold off. The temperatures stand for a working chip, an accelerated test and the hottest step in making its wiring, at zero pressure. The current's force isn't calculated here. Lengths are in Å, volumes in Å³, charges in e and moments in μB. Bader charges are rough, and are left out where the program found their basins unstable.", "search": {"about": "The potential tried the extra atom's hops, alone and in exchange with a neighbour. The defect could have at most two further misplaced atoms or empty sites, within about 5 Å, and no deeper than 1.6 Å. That width left out its displaced neighbours. It sought no saddle over 7 eV. r²SCAN screened the likely hops by single points, and refined the lowest routes by climbing-image elastic bands.", "on the potential": {"forms": 16, "elastic bands": 196}, "in r²SCAN": {"single points": 33, "relaxations": 7, "elastic bands": 8}}, "effective formation energy of its lowest form, eV": {"r²SCAN": -0.27, "PBEsol": -0.2, "RPBE": -0.1, "spread": "0.17 eV, or 91% of their mean size"}, "supercell": [[6.8401, -8.79, 0.0], [6.8401, 8.79, 0.0], [0.0, 0.0, 25.0]], "top layers of the clean face, in r²SCAN": {"Al": {"mean Bader charge": 1.68}, "Au": {"mean Bader charge": -1.88}}, "forms, with energies over each method's lowest": [{"form": 1, "energy, eV": {"r²SCAN": 0.0, "PBEsol": 0.0, "RPBE": 0.0}, "in r²SCAN": {"parts": [{"part": "Al adatom", "height over the top": 0.97, "straight beneath": "Au, 8.4 down", "neighbours": {"Au": "2 at 2.54, 1 at 2.66", "Al": "2 at 2.64"}, "Bader charge": 1.42}], "structure": {"elements, in order": "Al16Au16Al21Au24", "positions": [[9.4052, -4.9196, 6.5], [0.855, 0.5636, 8.9545], [7.6951, -3.246, 9.5506], [2.565, 3.272, 10.4728], [5.9851, 3.8704, 6.5], [4.2751, 0.5636, 8.9545], [11.1152, -3.246, 9.5506], [5.9851, 3.272, 10.4728], [9.4052, 3.8704, 6.5], [7.6951, 0.5636, 8.9545], [7.6951, 5.544, 9.5506], [9.4052, 3.272, 10.4728], [5.9851, -4.9196, 6.5], [11.1152, 0.5636, 8.9545], [4.2751, -3.246, 9.5506], [5.9851, -5.518, 10.4728], [7.6951, -3.0163, 6.887], [2.565, 1.2958, 6.9452], [7.6951, -5.6519, 8.5093], [9.4052, -1.3397, 8.5675], [11.1152, -3.0163, 6.887], [5.9851, 1.2958, 6.9452], [4.2751, 3.1381, 8.5093], [5.9851, 7.4503, 8.5675], [7.6951, 5.7737, 6.887], [9.4052, 1.2958, 6.9452], [7.6951, 3.1381, 8.5093], [2.565, -1.3397, 8.5675], [4.2751, -3.0163, 6.887], [5.9851, -7.4942, 6.9452], [11.1152, 3.1381, 8.5093], [5.9851, -1.3397, 8.5675], [9.4104, -0.5873, 11.0908], [7.6948, -3.8919, 13.5389], [7.6948, -7.5892, 14.0775], [9.4154, -1.3293, 15.2652], [9.8425, -4.7785, 15.7165], [12.8115, -0.5256, 11.0718], [4.3825, 4.8884, 13.3988], [4.333, 1.1146, 14.0921], [6.113, 7.846, 15.1861], [6.1667, 3.6895, 15.7599], [2.5786, -0.5253, 11.0719], [7.6953, 4.9652, 13.4684], [7.6967, 1.0346, 14.126], [2.4372, -0.9436, 15.1859], [9.223, 3.6887, 15.7578], [5.9798, -0.5869, 11.0909], [4.1681, -3.9009, 13.3987], [11.0571, 1.1143, 14.0921], [5.9746, -1.3302, 15.2646], [5.5469, -4.779, 15.7166], [0.8547, 3.0405, 16.9025], [7.695, -7.3822, 11.4263], [9.4058, -3.141, 11.51], [7.6951, -1.3496, 13.1379], [2.5973, 3.0711, 13.1499], [7.6948, -3.2549, 15.9913], [2.6116, 1.4929, 15.9261], [4.3006, 1.3632, 11.4335], [6.0032, 5.6933, 11.4745], [11.117, -1.2941, 13.1237], [6.0782, 2.9933, 13.1165], [11.5455, -2.9719, 15.7597], [5.9899, 1.1607, 15.966], [7.6952, 1.3092, 11.3995], [2.5469, -3.0965, 11.4743], [7.6951, 7.5681, 13.0504], [9.3128, 2.9939, 13.1152], [7.6951, 5.8117, 15.8538], [9.402, 1.1602, 15.9682], [11.0894, 1.3627, 11.4334], [5.9845, -3.1408, 11.5099], [4.2733, -1.2936, 13.1237], [5.9524, -5.7194, 13.1501], [3.8434, -2.9725, 15.7598], [5.9382, -7.2977, 15.9269]]}}}, {"form": 2, "energy, eV": {"r²SCAN": 0.12, "PBEsol": 0.16, "RPBE": 0.11}, "in r²SCAN": {"parts": [{"part": "Al adatom", "height over the top": 0.47, "straight beneath": "Au, 7.9 down", "neighbours": {"Au": "1 at 2.49, 1 at 2.52, 1 at 2.69", "Al": "1 at 2.64, 1 at 2.81"}}], "dumbbell": "Al and Al share Al's site, 2.81 Å apart.", "other atoms far off any site, with that distance": [["Al", 1.6]], "its vibrations' entropy over form 1's, in k": 1.2, "its share of these defects at 300 °C": 0.2}}, {"form": 3, "energy, eV": {"r²SCAN": 0.13, "PBEsol": 0.1, "RPBE": 0.08}, "in r²SCAN": {"parts": [{"part": "Al adatom", "height over the top": 0.83, "straight beneath": "no atom", "neighbours": {"Au": "2 at 2.54, 1 at 2.57", "Al": "2 at 2.73, 1 at 3.11"}}], "its vibrations' entropy over form 1's, in k": 1.3, "its share of these defects at 300 °C": 0.17}}, {"form": 4, "energy, eV": {"r²SCAN": 0.49, "PBEsol": 0.56, "RPBE": 0.43}, "in r²SCAN": {"parts": [{"part": "Al on Au's site", "site's depth under the top": 0.1}, {"part": "Au adatom", "height over the top": 0.11, "straight beneath": "Au, 7.5 down", "neighbours": {"Al": "1 at 2.52, 2 at 2.58, 1 at 2.76, 1 at 2.92", "Au": "2 at 3.08"}}], "the parts' distances from each other, from an antisite's lattice site": [2.28], "other atoms far off any site, with that distance": [["Al", 1.13], ["Al", 1.12], ["Au", 0.8], ["Au", 0.78], ["Al", 0.67], ["Au", 0.67], ["Au", 0.66], ["Al", 0.66]]}}, {"form": 5, "energy, eV": {"r²SCAN": 1.14, "PBEsol": 1.12, "RPBE": 0.89}, "in r²SCAN": {"parts": [{"part": "Al adatom", "height over the top": 1.56, "straight beneath": "no atom", "neighbours": {"Au": "2 at 2.49", "Al": "1 at 2.75, 1 at 2.87"}}]}}], "hops, with energies likewise": [{"hop": 1, "from form": 2, "to form": 1, "moves": ["Al goes 1.32 Å, from off the sites to Al's site"], "saddle, eV": {"r²SCAN": 0.15, "PBEsol": 0.17, "RPBE": 0.11}, "r²SCAN Vineyard prefactor from form 1, THz": 2.6}, {"hop": 2, "from form": 2, "to form": 2, "moves": ["Al goes 1.17 Å, from Al's site to off the sites", "Al goes 1.17 Å, from off the sites to Al's site"], "saddle, eV": {"r²SCAN": 0.2, "PBEsol": 0.24, "RPBE": 0.19}, "r²SCAN Vineyard prefactor from form 1, THz": 10.0}, {"hop": 3, "from form": 3, "to form": 1, "moves": ["Al goes 3.46 Å"], "saddle, eV": {"r²SCAN": 0.58, "PBEsol": 0.51, "RPBE": 0.48}}, {"hop": 4, "from form": 4, "to form": 1, "moves": ["Au goes 2.39 Å, from off the sites to Au's site", "Al goes 2.38 Å, from Au's site to Al's site", "Al goes 1.37 Å", "Au goes 0.79 Å", "Au goes 0.79 Å"], "saddle, eV": {"r²SCAN": 0.86, "PBEsol": 1.0, "RPBE": 0.84}, "r²SCAN Vineyard prefactor from form 1, THz": 1.5}, {"hop": 5, "from form": 3, "to form": 5, "moves": ["Al goes 2.81 Å"], "saddle, eV": {"r²SCAN": 1.17, "PBEsol": 1.11, "RPBE": 0.91}, "r²SCAN Vineyard prefactor from form 1, THz": 52.0}, {"hop": 6, "from form": 5, "to form": 4, "moves": ["Al goes 2.33 Å, from off the sites to Au's site", "Au goes 2.26 Å, from Au's site to off the sites", "Al goes 0.96 Å, from Al's site to off the sites", "Al goes 1.19 Å, from Al's site to off the sites", "Au goes 1.03 Å"], "saddle, eV": {"r²SCAN": 1.18, "PBEsol": 1.18, "RPBE": 0.93}, "r²SCAN Vineyard prefactor from form 1, THz": 22.0}], "directions": {"along [010]": {"the hops in one period of r²SCAN's route, each in some orientation and sense": [1, 1], "limiting hop": {"r²SCAN": 1, "PBEsol": 1, "RPBE": 1}, "migration barrier, eV": {"r²SCAN": 0.15, "PBEsol": 0.17, "RPBE": 0.11, "spread": "0.06 eV, or 43% of their mean size"}, "rates": {"r²SCAN unstable mode, i THz": 1.4, "r²SCAN Vineyard prefactor from form 1, in the fixed cell, THz": 2.6, "log10 of the passages over one such saddle each way, per second, over the number of defects in the lowest form": {"100 °C": {"r²SCAN": 10.4, "PBEsol": 10.1, "RPBE": 10.9, "spread": 0.8}, "300 °C": {"r²SCAN": 11.1, "PBEsol": 10.9, "RPBE": 11.4, "spread": 0.5}, "400 °C": {"r²SCAN": 11.3, "PBEsol": 11.1, "RPBE": 11.6, "spread": 0.5}}}, "log10 of the defect's own diffusion coefficient at 300 °C, in cm²/s": {"r²SCAN": -3.8, "PBEsol": -4.1, "RPBE": -3.7}, "limiting saddle, in r²SCAN": {"moving atoms": [{"element": "Al", "off the straight line": 0.33, "neighbours": {"Au": "1 at 2.49, 1 at 2.53, 1 at 2.85, 1 at 3.15", "Al": "2 at 2.73, 1 at 2.85, 1 at 3.10"}, "Bader charge": 1.53}], "structure": {"elements, in order": "Al16Au16Al21Au24", "positions": [[9.4052, -4.9196, 6.5], [0.855, 0.5636, 8.9545], [7.6951, -3.246, 9.5506], [2.565, 3.272, 10.4728], [5.9851, 3.8704, 6.5], [4.2751, 0.5636, 8.9545], [11.1152, -3.246, 9.5506], [5.9851, 3.272, 10.4728], [9.4052, 3.8704, 6.5], [7.6951, 0.5636, 8.9545], [7.6951, 5.544, 9.5506], [9.4052, 3.272, 10.4728], [5.9851, -4.9196, 6.5], [11.1152, 0.5636, 8.9545], [4.2751, -3.246, 9.5506], [5.9851, -5.518, 10.4728], [7.6951, -3.0163, 6.887], [2.565, 1.2958, 6.9452], [7.6951, -5.6519, 8.5093], [9.4052, -1.3397, 8.5675], [11.1152, -3.0163, 6.887], [5.9851, 1.2958, 6.9452], [4.2751, 3.1381, 8.5093], [5.9851, 7.4503, 8.5675], [7.6951, 5.7737, 6.887], [9.4052, 1.2958, 6.9452], [7.6951, 3.1381, 8.5093], [2.565, -1.3397, 8.5675], [4.2751, -3.0163, 6.887], [5.9851, -7.4942, 6.9452], [11.1152, 3.1381, 8.5093], [5.9851, -1.3397, 8.5675], [9.3949, -0.6022, 11.1086], [7.7263, -3.9464, 13.5327], [7.7203, -7.63, 13.9882], [9.4965, -1.2369, 15.2619], [12.8087, -0.5261, 11.0503], [4.3484, 4.9553, 13.46], [4.2005, 1.0589, 14.0326], [6.1067, 7.833, 15.2349], [6.321, 3.7615, 15.7661], [2.5705, -0.5347, 11.0727], [7.7019, 4.9228, 13.4484], [7.6219, 1.0643, 14.154], [2.4708, -1.039, 15.0684], [9.2965, 3.7585, 15.757], [6.0228, -0.5874, 11.085], [4.1903, -3.8769, 13.4258], [11.1409, 1.1333, 14.1707], [5.9298, -1.2349, 15.2846], [5.6417, -4.7766, 15.7153], [7.8992, -5.5667, 16.7624], [10.4353, -5.2573, 15.8069], [7.7002, -7.3727, 11.3968], [9.3968, -3.1489, 11.5443], [7.6738, -1.359, 13.2106], [2.6642, 3.0492, 13.1551], [7.7983, -3.1507, 15.9162], [2.493, 1.3077, 15.974], [4.3204, 1.3568, 11.3959], [5.9826, 5.6771, 11.4739], [11.1475, -1.2525, 13.1182], [6.0261, 3.0183, 13.1105], [11.4515, -2.9455, 15.8292], [5.8052, 1.2871, 15.9115], [7.7147, 1.3144, 11.4345], [2.5448, -3.104, 11.4708], [7.6279, 7.5257, 13.0291], [9.3744, 2.998, 13.1268], [7.7441, 5.8491, 15.8309], [9.3732, 1.2382, 15.9368], [11.0809, 1.3468, 11.4444], [6.0056, -3.1452, 11.51], [4.3026, -1.3099, 13.0634], [5.9396, -5.7233, 13.1352], [3.9707, -2.9541, 15.8099], [6.1304, -7.2737, 15.9317]]}}}, "across [010]": {"the hops in one period of r²SCAN's route, each in some orientation and sense": [6, 4, 3, 5], "limiting hop": {"r²SCAN": 6, "PBEsol": 6, "RPBE": 6}, "migration barrier, eV": {"r²SCAN": 1.18, "PBEsol": 1.18, "RPBE": 0.93, "spread": "0.25 eV, or 23% of their mean size"}, "rates": {"r²SCAN unstable mode, i THz": 0.7, "r²SCAN Vineyard prefactor from form 1, in the fixed cell, THz": 22.0, "log10 of the passages over one such saddle each way, per second, over the number of defects in the lowest form": {"100 °C": {"r²SCAN": -2.6, "PBEsol": -2.6, "RPBE": 0.7, "spread": 3.3}, "300 °C": {"r²SCAN": 3.0, "PBEsol": 3.0, "RPBE": 5.1, "spread": 2.1}, "400 °C": {"r²SCAN": 4.5, "PBEsol": 4.5, "RPBE": 6.4, "spread": 1.9}}}, "log10 of the defect's own diffusion coefficient at 300 °C, in cm²/s": {"r²SCAN": -11.2, "PBEsol": -11.2, "RPBE": -9.6}, "limiting saddle, in r²SCAN": {"moving atoms": [{"element": "Al", "off the straight line": 0.13, "neighbours": {"Au": "1 at 2.46, 1 at 2.52", "Al": "1 at 2.74, 1 at 2.82"}, "Bader charge": 1.13}, {"element": "Au", "off the straight line": 0.45, "neighbours": {"Al": "1 at 2.46, 2 at 2.59, 1 at 2.63, 1 at 2.69", "Au": "1 at 2.94"}, "Bader charge": -2.07}, {"element": "Al", "off the straight line": 0.17, "neighbours": {"Au": "1 at 2.49, 2 at 2.59, 1 at 2.80", "Al": "1 at 2.89, 1 at 2.95, 1 at 3.13"}, "Bader charge": 1.62}, {"element": "Al", "off the straight line": 0.16, "neighbours": {"Au": "1 at 2.52, 1 at 2.66, 1 at 2.69, 1 at 2.80", "Al": "1 at 2.82, 1 at 2.91, 1 at 3.15"}, "Bader charge": 1.59}, {"element": "Au", "off the straight line": 0.07, "neighbours": {"Al": "1 at 2.52, 2 at 2.57, 2 at 2.66, 1 at 2.72"}, "Bader charge": -2.45}], "structure": {"elements, in order": "Al16Au16Al21Au24", "positions": [[9.4052, -4.9196, 6.5], [0.855, 0.5636, 8.9545], [7.6951, -3.246, 9.5506], [2.565, 3.272, 10.4728], [5.9851, 3.8704, 6.5], [4.2751, 0.5636, 8.9545], [11.1152, -3.246, 9.5506], [5.9851, 3.272, 10.4728], [9.4052, 3.8704, 6.5], [7.6951, 0.5636, 8.9545], [7.6951, 5.544, 9.5506], [9.4052, 3.272, 10.4728], [5.9851, -4.9196, 6.5], [11.1152, 0.5636, 8.9545], [4.2751, -3.246, 9.5506], [5.9851, -5.518, 10.4728], [7.6951, -3.0163, 6.887], [2.565, 1.2958, 6.9452], [7.6951, -5.6519, 8.5093], [9.4052, -1.3397, 8.5675], [11.1152, -3.0163, 6.887], [5.9851, 1.2958, 6.9452], [4.2751, 3.1381, 8.5093], [5.9851, 7.4503, 8.5675], [7.6951, 5.7737, 6.887], [9.4052, 1.2958, 6.9452], [7.6951, 3.1381, 8.5093], [2.565, -1.3397, 8.5675], [4.2751, -3.0163, 6.887], [5.9851, -7.4942, 6.9452], [11.1152, 3.1381, 8.5093], [5.9851, -1.3397, 8.5675], [9.3906, -0.5935, 11.086], [7.6033, -3.8034, 13.7152], [7.6725, -7.6671, 14.0823], [9.6136, -1.0447, 14.9788], [9.2407, -4.9025, 15.86], [12.8436, -0.5297, 11.0308], [4.2714, 4.9034, 13.5443], [4.209, 1.1388, 14.0759], [6.0599, 7.5651, 15.1515], [5.9824, 3.8022, 15.764], [2.5821, -0.5528, 11.0642], [7.6665, 4.9203, 13.4627], [7.7225, 1.1356, 14.2359], [2.4804, -1.1039, 15.1916], [9.3003, 3.8332, 15.6968], [5.9542, -0.5843, 11.0872], [4.2117, -3.9079, 13.4438], [11.3205, 1.1059, 13.994], [5.9638, -1.1688, 15.2557], [5.3317, -5.2753, 15.8006], [2.2271, 6.3298, 17.2604], [7.7173, -7.4112, 11.4122], [9.3914, -3.1351, 11.536], [7.6808, -1.2856, 13.2102], [2.4657, 3.1258, 13.1625], [7.0478, -3.3769, 16.1995], [2.5202, 1.3686, 15.9204], [4.2533, 1.3817, 11.4318], [5.9999, 5.6528, 11.4644], [11.2491, -1.318, 13.0251], [5.9679, 3.0217, 13.13], [11.1515, -3.0529, 15.9792], [5.8822, 1.2913, 15.9404], [7.6664, 1.28, 11.4672], [2.5646, -3.1153, 11.4751], [7.7094, 7.511, 13.043], [9.3264, 3.0111, 13.0893], [7.6664, 5.716, 15.8897], [9.6728, 1.3701, 15.8529], [11.0728, 1.3675, 11.3839], [6.0085, -3.1459, 11.5447], [4.2782, -1.2898, 13.1186], [5.9889, -5.739, 13.1164], [4.1601, -2.972, 15.8216], [6.0439, -7.6481, 16.027]]}}}}, "for reference, copper's adatom on (111), calculated alike": {"migration barrier, eV": {"r²SCAN": 0.05, "PBEsol": 0.05, "RPBE": 0.05}, "activation energy, with its formation, eV": {"r²SCAN": 0.94, "PBEsol": 0.99, "RPBE": 0.75}}, "doubts": ["Some of these results are doubtful; see the notes after them."], "notes_on_the_results": {"doubts": ["Its lowest form, or one on its route, disturbs atoms half a cell apart, and so feels its own image. A larger cell could change its energies by more than in our tests. ", "A repeat in a wider cell, of 114 sites, gave no result, since even without the defect it has an unstable mode, which may be an error of the k-points or the functional.", "In r²SCAN the Al adatom on (10-1) forms for under 0.15 eV, so in equilibrium this face wouldn't stay as it was cut.", "In r²SCAN the Au adatom on (10-1) forms for under 0.15 eV, so in equilibrium this face wouldn't stay as it was cut."]}, "run_times": ["r²SCAN relaxation of the crystal, and its stresses in each functional, in the DFT code (8 atoms): 270 s on 16 vCPUs (AMD EPYC).", "r²SCAN relaxation of the clean face in the DFT code (19 atoms): 65 s on 16 vCPUs (Intel Xeon).", "r²SCAN relaxation, 6 runs (76 to 77 atoms): 75 to 180 s each on 16 vCPUs (Intel Xeon).", "r²SCAN single point, with a search for lower electronic states, in the DFT code (76 atoms): 246 s on 16 vCPUs (AMD EPYC).", "PBEsol single point, with a search for lower electronic states, in the DFT code (76 atoms): 191 s on 16 vCPUs (Intel Xeon).", "RPBE single point, with a search for lower electronic states, in the DFT code (76 atoms): 115 s on 16 vCPUs (AMD EPYC).", "r²SCAN vibrations in the DFT code (76 atoms): 4,657 s on 16 vCPUs (Intel Xeon).", "search for forms and paths on a learned potential (77 atoms): 956 s on 16 vCPUs (Intel Xeon).", "r²SCAN single points on proposed structures in the DFT code, 6 runs (77 atoms): 125 to 439 s each on 16 vCPUs (Intel Xeon).", "r²SCAN climbing-image elastic band in the DFT code, 5 runs (77 atoms): 532 to 1,141 s each on 16 vCPUs (AMD EPYC, Intel Xeon).", "r²SCAN relaxation, 3 runs (77 to 114 atoms): 9 to 13 s each on one H100.", "r²SCAN climbing-image elastic band in the DFT code, 3 runs (77 atoms): 28 to 50 s each on one H100.", "r²SCAN single point, with a search for lower electronic states, in the DFT code, 12 runs (77 to 114 atoms): 18 to 31 s each on one H100.", "PBEsol single point, with a search for lower electronic states, in the DFT code, 12 runs (77 to 114 atoms): 12 to 24 s each on one H100.", "RPBE single point, with a search for lower electronic states, in the DFT code, 12 runs (77 to 114 atoms): 13 to 20 s each on one H100.", "r²SCAN vibrations, for some of the atoms, in the DFT code, 14 runs (77 atoms): 107 to 154 s each on one H100.", "r²SCAN vibrations in the DFT code (114 atoms): 79 s on one H100."]}